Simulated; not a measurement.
{"formula": "YPdSi", "space_group": "Pmmn", "property": "core-level shift in X-ray photoemission", "of": {"line": "Y 3d", "reference": "yttrium, in space group 194"}, "method": {"name": "r²SCAN without spin–orbit coupling, with a core electron lifted to the Fermi level on one atom in a supercell of 48 atoms, and the valence electrons relaxed (ΔSCF). Our own script subtracts the reference crystal's result", "program": "VASP 6.6.1", "known_error": "In our tests on 43 lines of metals it missed the measured shifts by 0.3 eV on average, and Pd's and Pt's in intermetallics were about 0.6 too high."}, "notes": ["The sites of Y are numbered as the structure lists them, and a value without a site is the mean over its atoms.", "A positive shift is a higher binding energy than the reference's. The initial-state part is from the level's depth in the ground state, and the screening part is positive where the hole is screened less well than in the reference. Satellites, vibrations and surfaces are left out.", "The level's depth is from the crystal's own cell, and the screening part from two runs of the supercell with the same settings, with the hole and without. There the hole's atom is a species of its own, and the others may have softer PAW files.", "The reference was calculated at its measured structure."], "values": {"binding_energy_from_the_fermi_level_eV": 156.03, "binding_energy_shift_eV": 0.23, "initial_state_part_eV": -0.15, "screening_part_eV": 0.38, "binding_energy_from_the_fermi_level_by_site_eV": {"Y1": 155.85, "Y2": 156.11, "Y3": 156.09}, "binding_energy_shift_by_site_eV": {"Y1": 0.05, "Y2": 0.31, "Y3": 0.29}, "initial_state_part_by_site_eV": {"Y1": -0.34, "Y2": -0.04, "Y3": -0.1}, "screening_part_by_site_eV": {"Y1": 0.4, "Y2": 0.35, "Y3": 0.39}, "counted_from": "the Fermi level", "reference_counted_from": "the Fermi level"}, "structure": {"origin_choice": 2, "cell": {"a": 4.322, "b": 13.996, "c": 7.437}, "sites": [["Y", "2a", 0.25, 0.25, 0.1995], ["Y", "2b", 0.25, 0.75, 0.2081], ["Y", "4e", 0.25, 0.002, 0.2891], ["Pd", "4e", 0.25, 0.1419, 0.5762], ["Pd", "4e", 0.25, 0.5947, 0.9186], ["Si", "4e", 0.25, 0.1036, 0.9077], ["Si", "4e", 0.25, 0.6576, 0.5904]], "relaxed_in": "r²SCAN", "starting_structure": "a calculated one from the Materials Project"}, "ground_state": {"method": "r²SCAN", "program": "our DFT code", "energy_above_hull_meV_per_atom": 0, "magnetic_order": "none"}, "run_times": {"this_property": ["VASP, r²SCAN ground state with its core levels, 2 runs: 54 s (2 atoms, 3,888 k-points) and 9.2 min (24 atoms, 216 k-points) on 16 vCPUs.", "VASP, r²SCAN ΔSCF core-level binding energy from a ground state and a core-hole run, 4 runs: from 9.4 min (36 atoms, 3×3×3 k-mesh) to 23 min (48 atoms, 32 k-points) on 16 vCPUs, summing to 62 min.", "Together these used 19 vCPU-hours.", "Its runs, timed or not, include those on its reference."]}}